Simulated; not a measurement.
{"formula": "In2Cr2F7", "space_group": "Cmmm", "property": "Bader charges", "method": {"name": "r²SCAN+U (U = 1 eV on Cr), with Bader's analysis of the density", "program": "our DFT code", "known_error": "In our tests on over 100 crystals, our DFT code's and VASP's mean charges of an element differed by 0.01 e in the median, and by about 0.3 e at most, in perchlorates, where our DFT code's match a calculation with all the electrons."}, "notes": ["Sites are numbered by element in the order of the structure's list, and are given only where an element's atoms differ by 0.05 e or more.", "A Bader charge is not an oxidation state: in a salt it's usually smaller, and in an alloy it also counts how the atoms share the space.", "Our own script averages the atoms' charges, and gives any maximum of the density on a bond between two like atoms of a non-metal or metalloid to those atoms.", "Electrons between the atoms, as in an electride, count as an atom's unless the density has a maximum there.", "The remaining notes are on the crystal's structure and ground state.", "r²SCAN+U can choose the wrong magnetic order, or give one to a crystal that really has none."], "caution": "The crystal's structure or ground state is in some doubt; see the notes after the results.", "values": {"mean_charges_e": {"In": 1.26, "Cr": 1.61, "F": -0.82}, "charges_of_unlike_sites_e": {"F1": -0.87, "F2": -0.8, "F3": -0.82}, "mean_basin_volumes_Å3": {"In": 19.3, "Cr": 10.6, "F": 13.5}}, "structure": {"cell": {"a": 6.42, "b": 8.757, "c": 5.478}, "sites": [["In", "4g", 0.2752, 0, 0], ["Cr", "4j", 0, 0.2437, 0.5], ["F", "2c", 0.5, 0, 0.5], ["F", "4k", 0, 0, 0.244], ["F", "8m", 0.25, 0.25, 0.2644]], "relaxed_in": "r²SCAN+U (U = 1 eV on Cr)", "starting_structure": "a calculated one from the Alexandria database"}, "ground_state": {"method": "r²SCAN+U", "program": "our DFT code", "energy_above_hull_meV_per_atom": 197, "magnetic_order": "antiferromagnetic"}, "notes_on_the_results": {"notes": ["The remaining notes are on the crystal's structure and ground state.", "The crystal comes out as a metal with its U, which suits insulators: a U favours moments, and an order of charges or orbitals that would open a gap can be missed."]}, "run_times": {"this_property": ["Our DFT code, r²SCAN+U single point with Bader charges (22 atoms, 288 k-points, spin-polarised): 61 s on 16 vCPUs (AMD EPYC)."]}}